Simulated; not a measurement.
{"formula": "NpPd2Si2", "space_group": "I4/mmm", "property": "optical response and colour of a metal", "method": {"name": "r²SCAN", "program": "dft", "known_error": "In our tests on 21 metals, its reflectance near 633 nm missed the measured one by 4 percentage points in the median, but by 19 to 28 in copper, TiN and AuAl₂, and in an earlier test by 38 in VN."}, "notes": ["The spectrum is that of independent particles, without local fields or spin–orbit coupling. The free electrons' damping isn't calculated, but taken as 0.1 eV. The transitions between bands are smeared by 0.1 eV, and their lifetimes, which would smooth peaks and dips, are left out.", "A reflectance is a flat surface's at normal incidence, and the colour is that of its mirror reflection in daylight. They and ε are means over polarisations. The film is free-standing and has that mean ε, and the sunlight is AM1.5G. The sphere is far smaller than the wavelength, and a value for a range is a mean over photon energy.", "The lowest plasmon is taken as the first energy at which ε₁ rises through zero with an ε₂ under 2, or under 5 if that zero is sharp. The strongest peak of energy loss can lie far higher. Over 8 eV ε₁ often grazes zero, so the plasmon can be many eV wide, and another zero could have counted. Its energy hasn't been tested against measurement.", "The remaining notes are on the crystal's structure and ground state.", "A partly filled 5f shell has several states in r²SCAN, and a calculation can end in one that is up to 0.1 eV per atom above the lowest, with another gap and another ranking of the magnetic orders. In our tests, r²SCAN's volumes for metals with moments on uranium, plutonium or americium ran from 6% too small to 15% too large.", "The ground state's moments on neptunium are the spins alone, without the orbital moments that spin–orbit coupling brings. The real moments on neptunium, and their order, may be quite different, and in many such metals they vanish.", "DFT can miss strong correlation in the 5f bands of neptunium, so the real states at the Fermi level may be quite different.", "r²SCAN can give a metal moments that are too large, or that the real one lacks, and can choose the wrong order."], "caution": "Some of these results are doubtful; see the notes after them.", "structure": {"cell": {"a": 4.161, "c": 10.06}, "sites": [["Np", "2a", 0, 0, 0], ["Pd", "4d", 0, 0.5, 0.25], ["Si", "4e", 0, 0, 0.3836]], "relaxed_in": "r²SCAN", "starting_structure": "a calculated one from the Materials Project"}, "values": {"unscreened_plasma_energy_of_free_electrons_eV": 4.08, "polarisation_of_plasmon_and_onset": "along c", "lowest_plasmon_eV": 15.53, "interband_onset_eV": null, "reflectance_percent": {"450 nm": 41, "550 nm": 49, "633 nm": 54, "650 nm": 55}, "permittivity_at_633_nm": {"ε1": -3.4, "ε2": 13}, "interband_ε2": {"0.5 eV": 60, "0.75 eV": 42, "1 eV": 29, "1.25 eV": 23, "1.5 eV": 19, "2 eV": 13, "3 eV": 8.3, "5 eV": 8.7}, "plasmonic_quality_−ε1/ε2_at_633_nm": 0.26, "colour_CIELAB": {"L*": 76, "a*": 1, "b*": 9, "C*": 9}, "sunlight_absorbed_by_an_opaque_piece_percent": 43, "daylight_through_a_10_nm_film_percent": 36, "width_of_hyperbolic_range_eV": null, "absorption_of_a_small_sphere_in_water_um2_per_um3": {"400 to 700 nm": 23, "700 to 1350 nm": 6.3}, "mean_interband_ε2_from_800_to_2500_nm": 32}, "ground_state": {"method": "r²SCAN", "program": "dft", "energy_above_hull_meV_per_atom": 0, "magnetic_order": "antiferromagnetic"}, "notes_on_the_results": {"notes": ["The free electrons' plasma energy is 4.08 eV (3.7 across c and 4.7 along c). The plasmon is given for light polarised along c, where the crystal conducts best. That polarisation's ε₁ first rises through zero at 3.12 eV, but with an ε₂ of 6.1 that is too damped to count as a plasmon. The lowest zero that is sharp, or has little loss, is the plasmon at 15.53 eV.", "Up to 8 eV, the mean ε₂ of the transitions between bands has a local peak of 9.1 at 4.4 eV. For light polarised along c, the ε₂ of the transitions between bands is already over 1 at 0.3 eV, the lowest energy that is looked at, so no onset is given. A clear window, in which it stays under 1 just above the plasmon, is looked for only where the plasmon lies under 5 eV.", "At 633 nm, depending on the polarisation, the reflectance runs from 50 to 60%, a contrast of 10 points.", "The absorption of a small sphere of it in water has no strong, clear peak between 0.5 and 5 eV. The sphere's plasmon needs ε₁ near −3.5 and a small ε₂.", "From 2.57 eV to 3.20 eV, ε₁ is negative for one polarisation and positive for another, and that is the widest of several such stretches. But to count as hyperbolic it has to be larger in size than ε₂ in both, and no such range is 0.05 eV wide. Within that stretch it comes nearest at 2.80 eV, where ε is 0.75 + 9.4i across c and −1.2 + 7.2i along c.", "These are the figures of the magnetic order that is given, and can change much with that order. The plasma energy and colour can be far off if the moments are false. Correlation, which makes the electrons of a narrow f band heavier, is left out, so the real plasma energies are probably lower. Its magnetic order, with its orbitals, has less symmetry than the structure, and so adds to any difference between polarisations. Domains, or warmth, would average that part out. r²SCAN misplaces the f levels of Np, so the transitions from or to them are unreliable.", "The order of its spins splits polarisations that the structure makes alike, so its contrast between polarisations and any hyperbolic range may owe something to that order, and aren't given as values.", "The remaining notes are on the crystal's structure and ground state.", "Learned potentials relaxed some other structures of this formula and put them higher, and DFT didn't calculate them, so one may still be lower.", "In its magnetic order, a distortion strains the crystal by up to 0.7%, which is averaged out in the structure that is given."]}, "run_times": {"this_property": ["r²SCAN single point with independent-particle optics, with its SCF unconverged (10 atoms, 525 k-points, 96 empty bands, spin-polarised): 3.5 min on 16 vCPUs (AMD EPYC).", "r²SCAN single point with independent-particle optics (10 atoms, 525 k-points, 96 empty bands, spin-polarised): 44 min on 32 vCPUs (AMD EPYC).", "Together these used 25 vCPU-hours."]}}